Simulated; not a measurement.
{"material": "ZrRh₃ on 4H-SiC(000-1)", "family": "contacts to silicon carbide", "design": {"semiconductor": "4H-SiC", "face": "(000-1)", "contact": "ZrRh3"}, "name": "ZrRh₃ on 4H-SiC(000-1)", "semiconductor": "4H-SiC", "semiconductor_face": "(000-1)", "contact": "ZrRh3", "contact_structure": "relaxed from COD 1539035", "contact_space_group": "Pm-3m", "spin": "none, so any magnetic order is left out", "terminating_element": null, "segregated_element": null, "method": "Periodic cells of alternating semiconductor and contact, each with two interfaces and its own orientation of the contact, which takes the strain. The learned potential PET-MAD chose each cell's endings and arrangement. Our DFT code then relaxed all but the semiconductor's middle in r²SCAN (PAW, 480 eV). A barrier joins r²SCAN's Fermi level to the bulk's HSE06 band edges through the electrostatic potential in that middle, with spin–orbit coupling in the valence edge. It is the named face's, and the interface energy is the mean of that face's and the opposite one's. The interface energy is against the bulk semiconductor and the strained contact, whose strain energy is the learned potential's, at the chemical potentials given, and against the pure element for any added atoms. A relaxation has settled once its forces are under 0.12 eV/Å and the next step promises under 0.03 eV, or once they are under 0.35 eV/Å and two steps have gained under 0.03 eV.", "check_against_measurements": {"summary": "This method failed its comparison with measurements on such contacts. Against 8 published barriers of cleanly laid or reacted contacts on bare 6H-SiC, it was 0.39 eV off (root mean square), and 0.18 eV too high on average. Seven more, on oxygen-covered 3C-SiC, were 0.71 eV too low. Over all 15, the difference between two contacts was 0.51 eV off, which is worse than the 0.41 eV of predicting none, and had the right sign in only 12 of 23 pairs that differ by 0.2 eV or more. Most compounds, and interface energies, are unchecked. The calculated gaps are 0.11 to 0.14 eV under the measured ones in Hara's thesis (Kyoto University). So these values are this method's, and aren't known to be a real contact's.", "properties": {}}, "notes": ["on this polar face the barrier is rough, as the potential's slope in the semiconductor's middle is followed in a straight line to the face", "every interface is clean and at 0 K; the search lets the outer 3 to 4 Å of each crystal mix, which for a reactive metal can take up most or all of the contact, as that may be only 11 Å thick", "the search is short and can miss the lowest arrangement, and the barriers have no image lowering or band bending", "the k-mesh is shifted to leave out the zone's centre, so states at a band's very edge aren't sampled; a negative barrier means that the Fermi level lies in the band, and its size is rough", "VASP supplied the band edges' small steps from the k-mesh to the true extrema, and the spin–orbit shift", "the search could add or remove outer atoms, so the element that meets the contact needn't be the one that usually ends this face"], "caution": "Some of these results are doubtful; see the notes after them.", "electron_barrier_eV": 1.44, "hole_barrier_eV": 1.7, "hse06_band_gap_eV": 3.14, "interface_energy_J_per_m2": 0.66, "values_are": "means over the cells", "cells_without_a_result": 0, "barrier_standard_error_eV": 0.18, "barrier_standard_error_is": "from these cells' scatter", "chemical_potentials_against_the_elements_eV": {"Si": -0.36, "C": -0.36, "Zr": -1.49, "Rh": -0.5}, "cells": [{"contact_face": "(100)", "contact_strains_percent": [-0.4, -4.1], "area_angstrom2": 73.7, "formula": "C72Rh54Si83Zr15", "electron_barrier_eV": 1.08, "hole_barrier_eV": 2.05, "interface_energy_J_per_m2": 0.74, "rough_electron_barrier_at_the_opposite_face_eV": 1.45, "k_mesh": [6, 2, 1], "largest_force_eV_per_angstrom": 0.119, "relaxation_settled": true, "thickest_mixed_layer_angstrom": 0.6, "contact_atoms": 69, "contact_atoms_over_3.6_angstrom_from_the_semiconductors": 36, "structure_from_the_learned_potential": {"lattice_angstrom": [[4.614, 2.664, 0.0], [-9.227, 10.655, 0.0], [-0.446, 0.164, 36.035]], "species": ["Rh", "Rh", "Zr", "Rh", "Rh", "Rh", "Zr", "Zr", "Zr", "Zr", "Si", "Rh", "Rh", "Si", "Rh", "Rh", "Rh", "Rh", "Rh", "Rh", "Rh", "Si", "Si", "Si", "Si", "Si", "Si", "Si", "Si", "Si", "C", "C", "C", "C", "C", "C", "C", "C", "C", "Si", "Si", "Si", "Si", "Si", "Si", "Si", "Si", "Si", "C", "C", "C", "C", "C", "C", "C", "C", "C", "Si", "Si", "Si", "Si", "Si", "Si", "Si", "Si", "Si", "C", "C", "C", "C", "C", "C", "C", "C", "C", "Si", "Si", "Si", "Si", "Si", "Si", "Si", "Si", "Si", "C", "C", "C", "C", "C", "C", "C", "C", "C", "Si", "Si", "Si", "Si", "Si", "Si", "Si", "Si", "Si", "C", "C", "C", "C", "C", "C", "C", "C", "C", "Si", "Si", "Si", "Si", "Si", "Si", "Si", "Si", "Si", "C", "C", "C", "C", "C", "C", "C", "C", "C", "Si", "Si", "Si", "Si", "Si", "Si", "Si", "Si", "Si", "C", "C", "C", "C", "C", "C", "C", "C", "C", "Si", "Si", "Si", "Si", "Si", "Si", "Si", "Si", "Si", "C", "C", "C", "C", "C", "C", "C", "C", "C", "Si", "Si", "Si", "Si", "Si", "Si", "Si", "Si", "Si", "Rh", "Rh", "Rh", "Rh", "Rh", "Rh", "Rh", "Rh", "Rh", "Rh", "Rh", "Rh", "Rh", "Rh", "Zr", "Zr", "Zr", "Zr", "Zr", "Rh", "Rh", "Rh", "Rh", "Rh", "Rh", "Rh", "Rh", "Rh", "Rh", "Rh", "Zr", "Zr", "Zr", "Zr", "Zr", "Rh", "Rh", "Rh", "Rh", "Rh", "Rh", "Rh", "Rh", "Rh", "Rh", "Rh", "Rh", "Rh", "Rh", "Rh"], "cartesian_positions_angstrom": [[-1.947, 4.094, -14.904], [1.742, 3.07, -14.784], [-3.339, 6.559, -14.794], [-8.494, 9.957, -14.634], [-4.843, 8.913, -14.646], [-1.053, 7.871, -14.658], [-2.542, 10.249, -14.662], [-6.201, 11.27, -14.648], [-0.538, 1.655, -14.701], [0.356, 5.482, -14.666], [-1.275, 4.265, -12.727], [2.331, 4.871, -12.685], [-3.53, 4.974, -12.686], [-5.454, 6.412, -12.656], [3.324, 2.375, -12.592], [-4.172, 10.848, -12.565], [-3.289, 8.168, -12.572], [0.532, 2.875, -12.48], [-7.77, 10.939, -12.236], [-5.987, 8.678, -12.184], [-1.233, 6.47, -12.118], [-6.122, 10.659, -10.465], [-3.108, 10.666, -10.43], [-1.555, 2.639, -10.441], [-4.665, 13.275, -10.427], [0.024, 5.362, -10.402], [1.6, 2.657, -10.423], [-3.122, 5.334, -10.405], [-4.554, 7.999, -10.379], [-1.544, 8.048, -10.304], [0.005, 3.563, -9.831], [-7.691, 11.533, -9.83], [-6.148, 8.887, -9.806], [-1.563, 6.227, -9.768], [-4.629, 11.537, -9.746], [-3.066, 3.561, -9.744], [3.088, 3.556, -9.74], [-3.07, 8.922, -9.717], [-4.608, 6.248, -9.708], [0.007, 3.554, -7.902], [-7.691, 11.531, -7.91], [-6.152, 8.88, -7.893], [-4.624, 11.538, -7.868], [-3.072, 3.554, -7.863], [3.077, 3.553, -7.864], [-1.532, 6.222, -7.863], [-3.076, 8.895, -7.835], [-4.608, 6.23, -7.835], [0.008, 1.778, -7.273], [-1.53, 4.442, -7.262], [-7.692, 9.764, -7.272], [-6.163, 12.426, -7.261], [1.535, 4.44, -7.254], [-4.625, 9.766, -7.246], [0.002, 7.109, -7.243], [-6.151, 7.119, -7.238], [-3.066, 7.112, -7.236], [0.005, 1.778, -5.364], [-7.689, 9.77, -5.362], [-6.157, 12.429, -5.36], [-6.152, 7.114, -5.344], [-4.62, 9.769, -5.349], [0.001, 7.104, -5.347], [-3.071, 7.106, -5.342], [1.537, 4.438, -5.356], [-1.532, 4.439, -5.356], [1.536, 0.888, -4.725], [-6.155, 8.885, -4.717], [-4.614, 11.546, -4.727], [-4.614, 6.218, -4.72], [-3.076, 8.884, -4.72], [-3.073, 3.552, -4.725], [-1.535, 6.214, -4.719], [3.078, 3.552, -4.729], [0.002, 3.55, -4.724], [1.538, 0.888, -2.832], [-6.152, 8.879, -2.832], [-4.614, 11.543, -2.832], [-4.614, 6.215, -2.832], [-3.076, 8.879, -2.832], [-3.076, 3.552, -2.832], [-1.538, 6.215, -2.832], [3.076, 3.552, -2.832], [0.0, 3.552, -2.832], [-6.152, 10.655, -2.209], [-4.614, 7.991, -2.209], [-3.076, 10.655, -2.209], [-3.076, 5.327, -2.209], [-1.538, 7.991, -2.209], [-1.538, 2.664, -2.209], [0.0, 5.327, -2.209], [0.0, 0.0, -2.209], [1.538, 2.664, -2.209], [-6.152, 10.655, -0.315], [-4.614, 7.991, -0.315], [-3.076, 10.655, -0.315], [-3.076, 5.327, -0.315], [-1.538, 7.991, -0.315], [-1.538, 2.664, -0.315], [0.0, 5.327, -0.315], [0.0, 0.0, -0.315], [1.538, 2.664, -0.315], [1.538, 0.888, 0.315], [-6.152, 8.879, 0.315], [-4.614, 11.543, 0.315], [-4.614, 6.215, 0.315], [-3.076, 8.879, 0.315], [-3.076, 3.552, 0.315], [-1.538, 6.215, 0.315], [3.076, 3.552, 0.315], [0.0, 3.552, 0.315], [1.538, 0.888, 2.203], [-6.152, 8.879, 2.203], [-4.614, 11.543, 2.203], [-4.614, 6.215, 2.203], [-3.076, 8.879, 2.203], [-3.076, 3.552, 2.203], [-1.538, 6.215, 2.203], [3.076, 3.552, 2.203], [0.0, 3.552, 2.203], [0.0, 1.776, 2.826], [-7.69, 9.767, 2.826], [-6.152, 12.431, 2.826], [-6.152, 7.103, 2.826], [-4.614, 9.767, 2.826], [0.0, 7.103, 2.826], [-3.076, 7.103, 2.826], [1.538, 4.44, 2.826], [-1.538, 4.44, 2.826], [-0.01, 1.784, 4.701], [-7.696, 9.773, 4.708], [-6.149, 12.418, 4.702], [-6.146, 7.102, 4.741], [-4.612, 9.758, 4.71], [0.003, 7.108, 4.741], [-3.08, 7.1, 4.727], [1.541, 4.43, 4.708], [-1.545, 4.445, 4.71], [1.522, 0.906, 5.331], [-6.162, 8.896, 5.357], [-4.607, 11.525, 5.337], [-4.604, 6.22, 5.433], [-3.076, 8.871, 5.359], [-3.065, 3.533, 5.358], [-1.544, 6.219, 5.359], [3.085, 3.528, 5.332], [-0.011, 3.565, 5.337], [3.102, 3.49, 7.203], [1.499, 0.938, 7.201], [-0.021, 3.578, 7.21], [-4.6, 11.508, 7.21], [-1.547, 6.216, 7.24], [-3.077, 8.868, 7.239], [-6.188, 8.932, 7.238], [1.569, 6.155, 7.24], [-4.6, 6.22, 7.376], [-1.467, 2.563, 7.847], [-6.202, 10.763, 7.846], [1.503, 2.741, 7.843], [-4.562, 13.246, 7.842], [-3.051, 10.616, 7.87], [-0.018, 5.365, 7.871], [-1.551, 7.98, 7.916], [-4.656, 8.086, 7.918], [-3.012, 5.239, 7.919], [-6.464, 11.258, 9.679], [-1.167, 2.086, 9.681], [1.301, 3.132, 9.7], [-4.324, 12.873, 9.7], [-4.956, 8.646, 9.736], [-2.675, 4.695, 9.74], [-2.888, 10.371, 9.749], [-0.148, 5.63, 9.75], [-1.547, 7.983, 9.814], [0.787, 1.344, 11.046], [3.098, 2.667, 11.046], [1.684, 5.125, 11.075], [-7.023, 9.546, 11.074], [-0.63, 3.796, 11.082], [-4.716, 10.868, 11.08], [-5.678, 7.146, 11.246], [0.278, 7.49, 11.252], [-3.33, 8.501, 11.275], [-1.987, 6.18, 11.278], [1.239, 3.233, 13.204], [-4.27, 12.767, 13.205], [-5.23, 9.089, 13.269], [-2.426, 4.248, 13.271], [-1.045, 1.856, 13.291], [-6.606, 11.481, 13.289], [-2.897, 10.378, 13.349], [-0.144, 5.626, 13.352], [-3.831, 6.671, 13.378], [-1.52, 8.004, 13.369], [0.792, 1.336, 15.258], [-4.762, 10.935, 15.293], [-1.975, 6.128, 15.336], [1.726, 5.06, 15.292], [-5.684, 7.218, 15.336], [-0.584, 3.728, 15.291], [3.099, 2.668, 15.254], [-3.38, 8.546, 15.339], [0.336, 7.463, 15.336], [-7.067, 9.604, 15.294], [-1.04, 1.865, 17.289], [-6.604, 11.456, 17.298], [-3.835, 6.682, 17.335], [-0.117, 5.594, 17.302], [-2.928, 10.413, 17.327], [1.276, 3.185, 17.287], [-4.297, 12.789, 17.303], [-1.526, 8.016, 17.326], [-2.424, 4.259, 17.313], [-5.237, 9.081, 17.333], [0.803, 1.325, 19.314], [-4.793, 10.925, 19.359], [-1.954, 6.138, 19.302], [1.743, 5.044, 19.291], [-5.698, 7.221, 19.35], [-0.551, 3.729, 19.296], [3.114, 2.653, 19.321], [-3.38, 8.562, 19.331], [0.312, 7.478, 19.315], [-7.097, 9.597, 19.356]]}, "structure_relaxed_in_r2scan": {"lattice_angstrom": [[4.614, 2.664, 0.0], [-9.227, 10.655, 0.0], [-0.475, 0.176, 36.054]], "species": ["Rh", "Rh", "Zr", "Rh", "Rh", "Rh", "Zr", "Zr", "Zr", "Zr", "Si", "Rh", "Rh", "Si", "Rh", "Rh", "Rh", "Rh", "Rh", "Rh", "Rh", "Si", "Si", "Si", "Si", "Si", "Si", "Si", "Si", "Si", "C", "C", "C", "C", "C", "C", "C", "C", "C", "Si", "Si", "Si", "Si", "Si", "Si", "Si", "Si", "Si", "C", "C", "C", "C", "C", "C", "C", "C", "C", "Si", "Si", "Si", "Si", "Si", "Si", "Si", "Si", "Si", "C", "C", "C", "C", "C", "C", "C", "C", "C", "Si", "Si", "Si", "Si", "Si", "Si", "Si", "Si", "Si", "C", "C", "C", "C", "C", "C", "C", "C", "C", "Si", "Si", "Si", "Si", "Si", "Si", "Si", "Si", "Si", "C", "C", "C", "C", "C", "C", "C", "C", "C", "Si", "Si", "Si", "Si", "Si", "Si", "Si", "Si", "Si", "C", "C", "C", "C", "C", "C", "C", "C", "C", "Si", "Si", "Si", "Si", "Si", "Si", "Si", "Si", "Si", "C", "C", "C", "C", "C", "C", "C", "C", "C", "Si", "Si", "Si", "Si", "Si", "Si", "Si", "Si", "Si", "C", "C", "C", "C", "C", "C", "C", "C", "C", "Si", "Si", "Si", "Si", "Si", "Si", "Si", "Si", "Si", "Rh", "Rh", "Rh", "Rh", "Rh", "Rh", "Rh", "Rh", "Rh", "Rh", "Rh", "Rh", "Rh", "Rh", "Zr", "Zr", "Zr", "Zr", "Zr", "Rh", "Rh", "Rh", "Rh", "Rh", "Rh", "Rh", "Rh", "Rh", "Rh", "Rh", "Zr", "Zr", "Zr", "Zr", "Zr", "Rh", "Rh", "Rh", "Rh", "Rh", "Rh", "Rh", "Rh", "Rh", "Rh", "Rh", "Rh", "Rh", "Rh", "Rh"], "cartesian_positions_angstrom": [[-1.933, 4.07, -14.919], [1.783, 3.074, -14.789], [-3.319, 6.554, -14.818], [-8.466, 9.944, -14.62], [-4.792, 8.917, -14.639], [-1.031, 7.842, -14.671], [-2.496, 10.248, -14.706], [-6.168, 11.258, -14.686], [-0.499, 1.634, -14.763], [0.374, 5.469, -14.665], [-1.27, 4.238, -12.737], [2.382, 4.829, -12.717], [-3.526, 4.946, -12.722], [-5.448, 6.405, -12.686], [3.302, 2.322, -12.567], [-4.119, 10.817, -12.573], [-3.229, 8.17, -12.591], [0.546, 2.819, -12.533], [-7.766, 10.933, -12.254], [-5.986, 8.678, -12.211], [-1.206, 6.42, -12.112], [-6.137, 10.662, -10.457], [-3.106, 10.676, -10.412], [-1.564, 2.644, -10.448], [-4.662, 13.275, -10.435], [0.012, 5.38, -10.373], [1.575, 2.663, -10.443], [-3.137, 5.335, -10.428], [-4.559, 8.014, -10.406], [-1.569, 8.064, -10.335], [-0.012, 3.576, -9.813], [-7.704, 11.545, -9.808], [-6.151, 8.891, -9.782], [-1.585, 6.244, -9.76], [-4.638, 11.544, -9.732], [-3.07, 3.568, -9.739], [3.077, 3.557, -9.747], [-3.081, 8.936, -9.696], [-4.624, 6.255, -9.719], [-0.0, 3.557, -7.9], [-7.696, 11.532, -7.905], [-6.155, 8.88, -7.884], [-4.63, 11.537, -7.863], [-3.075, 3.559, -7.868], [3.072, 3.55, -7.874], [-1.544, 6.228, -7.869], [-3.082, 8.9, -7.831], [-4.617, 6.236, -7.852], [0.001, 1.778, -7.266], [-1.534, 4.449, -7.251], [-7.696, 9.764, -7.257], [-6.167, 12.427, -7.249], [1.534, 4.441, -7.25], [-4.63, 9.769, -7.228], [-0.004, 7.113, -7.244], [-6.154, 7.118, -7.223], [-3.075, 7.116, -7.228], [0.001, 1.778, -5.365], [-7.693, 9.77, -5.359], [-6.16, 12.431, -5.358], [-6.154, 7.112, -5.342], [-4.623, 9.769, -5.344], [-0.001, 7.107, -5.353], [-3.075, 7.107, -5.343], [1.535, 4.44, -5.359], [-1.535, 4.442, -5.356], [1.534, 0.889, -4.72], [-6.158, 8.884, -4.711], [-4.618, 11.547, -4.72], [-4.615, 6.218, -4.714], [-3.079, 8.883, -4.713], [-3.076, 3.554, -4.722], [-1.537, 6.217, -4.716], [3.075, 3.554, -4.724], [-0.0, 3.551, -4.72], [1.538, 0.888, -2.832], [-6.152, 8.879, -2.832], [-4.614, 11.543, -2.832], [-4.614, 6.215, -2.832], [-3.076, 8.879, -2.832], [-3.076, 3.552, -2.832], [-1.538, 6.215, -2.832], [3.076, 3.552, -2.832], [0.0, 3.552, -2.832], [-6.152, 10.655, -2.209], [-4.614, 7.991, -2.209], [-3.076, 10.655, -2.209], [-3.076, 5.327, -2.209], [-1.538, 7.991, -2.209], [-1.538, 2.664, -2.209], [0.0, 5.327, -2.209], [0.0, 0.0, -2.209], [1.538, 2.664, -2.209], [-6.152, 10.655, -0.315], [-4.614, 7.991, -0.315], [-3.076, 10.655, -0.315], [-3.076, 5.327, -0.315], [-1.538, 7.991, -0.315], [-1.538, 2.664, -0.315], [0.0, 5.327, -0.315], [0.0, 0.0, -0.315], [1.538, 2.664, -0.315], [1.538, 0.888, 0.315], [-6.152, 8.879, 0.315], [-4.614, 11.543, 0.315], [-4.614, 6.215, 0.315], [-3.076, 8.879, 0.315], [-3.076, 3.552, 0.315], [-1.538, 6.215, 0.315], [3.076, 3.552, 0.315], [0.0, 3.552, 0.315], [1.538, 0.888, 2.203], [-6.152, 8.879, 2.203], [-4.614, 11.543, 2.203], [-4.614, 6.215, 2.203], [-3.076, 8.879, 2.203], [-3.076, 3.552, 2.203], [-1.538, 6.215, 2.203], [3.076, 3.552, 2.203], [0.0, 3.552, 2.203], [0.0, 1.776, 2.826], [-7.69, 9.767, 2.826], [-6.152, 12.431, 2.826], [-6.152, 7.103, 2.826], [-4.614, 9.767, 2.826], [0.0, 7.103, 2.826], [-3.076, 7.103, 2.826], [1.538, 4.44, 2.826], [-1.538, 4.44, 2.826], [-0.01, 1.783, 4.705], [-7.697, 9.772, 4.711], [-6.15, 12.417, 4.705], [-6.147, 7.103, 4.745], [-4.61, 9.759, 4.715], [0.004, 7.108, 4.746], [-3.078, 7.101, 4.732], [1.539, 4.428, 4.712], [-1.543, 4.446, 4.715], [1.521, 0.906, 5.325], [-6.163, 8.898, 5.351], [-4.608, 11.525, 5.332], [-4.603, 6.222, 5.426], [-3.074, 8.87, 5.357], [-3.064, 3.53, 5.351], [-1.542, 6.22, 5.357], [3.084, 3.527, 5.325], [-0.012, 3.564, 5.333], [3.101, 3.492, 7.2], [1.5, 0.937, 7.2], [-0.02, 3.576, 7.213], [-4.601, 11.512, 7.211], [-1.541, 6.216, 7.246], [-3.076, 8.873, 7.246], [-6.19, 8.931, 7.238], [1.565, 6.155, 7.238], [-4.605, 6.218, 7.378], [-1.468, 2.562, 7.839], [-6.202, 10.764, 7.838], [1.506, 2.739, 7.835], [-4.563, 13.251, 7.835], [-3.055, 10.621, 7.869], [-0.016, 5.36, 7.87], [-1.555, 7.98, 7.921], [-4.658, 8.088, 7.906], [-3.012, 5.239, 7.907], [-6.44, 11.224, 9.683], [-1.187, 2.127, 9.685], [1.32, 3.106, 9.706], [-4.335, 12.906, 9.705], [-4.936, 8.61, 9.739], [-2.7, 4.738, 9.74], [-2.899, 10.392, 9.758], [-0.135, 5.61, 9.761], [-1.549, 7.982, 9.831], [0.798, 1.346, 11.068], [3.105, 2.679, 11.067], [1.689, 5.122, 11.095], [-7.021, 9.551, 11.09], [-0.615, 3.79, 11.101], [-4.714, 10.889, 11.1], [-5.674, 7.148, 11.261], [0.28, 7.49, 11.264], [-3.329, 8.508, 11.285], [-1.984, 6.18, 11.286], [1.241, 3.23, 13.214], [-4.269, 12.771, 13.21], [-5.225, 9.093, 13.276], [-2.421, 4.249, 13.278], [-1.041, 1.856, 13.305], [-6.601, 11.481, 13.306], [-2.886, 10.372, 13.355], [-0.143, 5.63, 13.36], [-3.831, 6.666, 13.36], [-1.523, 8.001, 13.376], [0.794, 1.336, 15.268], [-4.758, 10.936, 15.3], [-1.983, 6.132, 15.34], [1.725, 5.055, 15.296], [-5.677, 7.212, 15.341], [-0.585, 3.727, 15.296], [3.104, 2.667, 15.266], [-3.382, 8.536, 15.344], [0.336, 7.465, 15.341], [-7.066, 9.603, 15.298], [-1.04, 1.87, 17.285], [-6.596, 11.456, 17.287], [-3.834, 6.675, 17.337], [-0.122, 5.596, 17.295], [-2.926, 10.405, 17.318], [1.272, 3.191, 17.292], [-4.293, 12.791, 17.314], [-1.526, 8.007, 17.34], [-2.428, 4.259, 17.314], [-5.237, 9.076, 17.339], [0.812, 1.321, 19.312], [-4.791, 10.925, 19.364], [-1.962, 6.139, 19.322], [1.744, 5.053, 19.295], [-5.688, 7.224, 19.359], [-0.54, 3.728, 19.31], [3.116, 2.658, 19.318], [-3.374, 8.563, 19.344], [0.301, 7.474, 19.334], [-7.097, 9.598, 19.347]]}}, {"contact_face": "(110)", "contact_strains_percent": [4.4, -4.1], "area_angstrom2": 65.5, "formula": "C64Rh40Si74Zr12", "electron_barrier_eV": 1.59, "hole_barrier_eV": 1.55, "interface_energy_J_per_m2": 0.91, "rough_electron_barrier_at_the_opposite_face_eV": 1.14, "k_mesh": [6, 2, 1], "largest_force_eV_per_angstrom": 0.097, "relaxation_settled": true, "thickest_mixed_layer_angstrom": 0.6, "contact_atoms": 52, "contact_atoms_over_3.6_angstrom_from_the_semiconductors": 26, "structure_from_the_learned_potential": {"lattice_angstrom": [[4.614, 2.664, 0.0], [-6.152, 10.655, 0.0], [1.436, -3.238, 34.401]], "species": ["Rh", "Rh", "Rh", "Rh", "Rh", "Rh", "Zr", "Zr", "Zr", "Rh", "Rh", "Rh", "Si", "Si", "Rh", "Rh", "Rh", "Rh", "Si", "Si", "Si", "Si", "Si", "Si", "Si", "Si", "C", "C", "C", "C", "C", "C", "C", "C", "Si", "Si", "Si", "Si", "Si", "Si", "Si", "Si", "C", "C", "C", "C", "C", "C", "C", "C", "Si", "Si", "Si", "Si", "Si", "Si", "Si", "Si", "C", "C", "C", "C", "C", "C", "C", "C", "Si", "Si", "Si", "Si", "Si", "Si", "Si", "Si", "C", "C", "C", "C", "C", "C", "C", "C", "Si", "Si", "Si", "Si", "Si", "Si", "Si", "Si", "C", "C", "C", "C", "C", "C", "C", "C", "Si", "Si", "Si", "Si", "Si", "Si", "Si", "Si", "C", "C", "C", "C", "C", "C", "C", "C", "Si", "Si", "Si", "Si", "Si", "Si", "Si", "Si", "C", "C", "C", "C", "C", "C", "C", "C", "Si", "Si", "Si", "Si", "Si", "Si", "Si", "Si", "C", "C", "C", "C", "C", "C", "C", "C", "Si", "Si", "Si", "Si", "Si", "Si", "Si", "Si", "Rh", "Rh", "Rh", "Rh", "Rh", "Rh", "Rh", "Rh", "Zr", "Rh", "Zr", "Zr", "Rh", "Rh", "Rh", "Rh", "Rh", "Rh", "Zr", "Zr", "Zr", "Rh", "Rh", "Rh", "Rh", "Rh", "Rh", "Rh", "Rh", "Rh", "Zr", "Zr", "Zr", "Rh", "Rh", "Rh"], "cartesian_positions_angstrom": [[-2.239, 12.549, -14.973], [-2.397, 7.744, -14.924], [1.884, 5.502, -14.893], [-0.452, 4.172, -14.85], [-4.541, 11.237, -14.798], [-0.105, 9.054, -14.77], [1.709, 3.108, -13.612], [-0.235, 6.523, -13.571], [-2.33, 10.191, -13.591], [-0.593, 1.696, -13.521], [-4.609, 8.835, -13.214], [-2.539, 5.256, -13.148], [-1.849, 12.865, -12.669], [-2.75, 7.51, -12.643], [1.799, 5.48, -12.162], [-0.362, 3.906, -12.084], [-0.336, 8.933, -12.089], [-4.385, 11.475, -12.04], [-3.016, 5.318, -10.565], [1.55, 2.705, -10.458], [-4.627, 8.047, -10.457], [-1.591, 7.988, -10.35], [-0.0, 5.378, -10.36], [-1.556, 13.292, -10.331], [-3.04, 10.647, -10.329], [-1.499, 2.627, -10.306], [0.028, 8.883, -9.825], [1.556, 6.241, -9.793], [-1.546, 6.224, -9.771], [0.023, 3.561, -9.757], [1.53, 0.904, -9.756], [3.08, 3.533, -9.739], [-3.098, 8.886, -9.736], [-1.525, 11.533, -9.719], [0.002, 8.88, -7.915], [-1.548, 6.217, -7.88], [1.541, 6.227, -7.882], [0.005, 3.563, -7.86], [-3.086, 8.88, -7.852], [3.076, 3.547, -7.849], [-4.608, 11.552, -7.86], [-1.528, 11.538, -7.84], [-0.003, 7.108, -7.279], [-1.538, 4.444, -7.26], [-3.085, 7.1, -7.263], [1.54, 4.451, -7.258], [0.002, 1.783, -7.257], [-1.532, 9.756, -7.259], [-3.074, 12.429, -7.24], [-4.615, 9.778, -7.24], [-3.075, 12.431, -5.342], [0.002, 1.78, -5.348], [-1.533, 9.761, -5.352], [-4.613, 9.771, -5.342], [-0.0, 7.108, -5.363], [-3.08, 7.101, -5.356], [1.538, 4.446, -5.351], [-1.539, 4.443, -5.354], [-1.537, 11.54, -4.724], [1.537, 0.891, -4.719], [0.001, 8.877, -4.724], [-3.075, 8.877, -4.727], [1.536, 6.22, -4.728], [-1.537, 6.218, -4.732], [3.076, 3.555, -4.726], [0.0, 3.556, -4.726], [-1.538, 11.543, -2.832], [1.538, 0.888, -2.832], [0.0, 8.879, -2.832], [-3.076, 8.879, -2.832], [1.538, 6.215, -2.832], [-1.538, 6.215, -2.832], [3.076, 3.552, -2.832], [0.0, 3.552, -2.832], [0.0, 10.655, -2.209], [-3.076, 10.655, -2.209], [-3.076, 5.327, -2.209], [-1.538, 7.991, -2.209], [-1.538, 2.664, -2.209], [0.0, 5.327, -2.209], [0.0, 0.0, -2.209], [1.538, 2.664, -2.209], [0.0, 10.655, -0.315], [-3.076, 10.655, -0.315], [-3.076, 5.327, -0.315], [-1.538, 7.991, -0.315], [-1.538, 2.664, -0.315], [0.0, 5.327, -0.315], [0.0, 0.0, -0.315], [1.538, 2.664, -0.315], [-1.538, 11.543, 0.315], [1.538, 0.888, 0.315], [0.0, 8.879, 0.315], [-3.076, 8.879, 0.315], [1.538, 6.215, 0.315], [-1.538, 6.215, 0.315], [3.076, 3.552, 0.315], [0.0, 3.552, 0.315], [-1.538, 11.543, 2.203], [1.538, 0.888, 2.203], [0.0, 8.879, 2.203], [-3.076, 8.879, 2.203], [1.538, 6.215, 2.203], [-1.538, 6.215, 2.203], [3.076, 3.552, 2.203], [0.0, 3.552, 2.203], [-3.076, 12.431, 2.826], [0.0, 1.776, 2.826], [-1.538, 9.767, 2.826], [-4.614, 9.767, 2.826], [0.0, 7.103, 2.826], [-3.076, 7.103, 2.826], [1.538, 4.44, 2.826], [-1.538, 4.44, 2.826], [-3.081, 12.429, 4.724], [0.003, 1.774, 4.731], [-1.535, 9.76, 4.71], [-4.622, 9.779, 4.733], [0.006, 7.093, 4.723], [-3.084, 7.115, 4.707], [1.542, 4.436, 4.726], [-1.538, 4.433, 4.714], [-1.551, 11.526, 5.34], [1.543, 0.903, 5.402], [0.012, 8.868, 5.343], [-3.08, 8.898, 5.346], [1.554, 6.209, 5.38], [-1.559, 6.212, 5.32], [3.076, 3.548, 5.361], [0.0, 3.548, 5.352], [-1.577, 6.219, 7.188], [-1.555, 11.503, 7.221], [0.021, 8.859, 7.23], [0.003, 3.561, 7.24], [-3.08, 8.913, 7.236], [3.088, 3.542, 7.252], [1.564, 6.192, 7.29], [1.541, 0.92, 7.331], [-0.039, 5.343, 7.77], [-1.548, 8.005, 7.766], [-4.597, 7.973, 7.783], [-1.54, 13.274, 7.803], [-1.476, 2.627, 7.927], [1.533, 2.746, 7.94], [1.536, 7.966, 7.947], [-3.09, 10.656, 7.998], [-0.309, 5.711, 9.558], [-1.362, 12.877, 9.602], [-1.377, 7.786, 9.603], [-4.631, 8.229, 9.622], [-1.208, 2.443, 9.838], [1.497, 3.136, 9.863], [1.401, 7.755, 9.917], [-3.283, 10.624, 10.042], [0.721, 1.237, 11.024], [1.359, 5.383, 11.031], [-0.352, 9.194, 11.106], [-2.914, 8.374, 11.158], [-1.159, 4.389, 11.189], [3.172, 2.152, 11.196], [-0.843, 6.863, 12.522], [-2.963, 10.54, 12.589], [-5.274, 9.19, 12.591], [1.106, 3.345, 12.681], [-3.132, 5.556, 12.736], [3.435, 4.627, 12.808], [-0.781, 9.368, 13.902], [-3.09, 8.051, 13.938], [1.274, 5.784, 13.998], [1.034, 0.906, 13.987], [3.333, 2.227, 14.018], [-1.017, 4.458, 14.02], [-2.944, 10.44, 15.36], [1.153, 3.357, 15.383], [-0.907, 6.932, 15.289], [-5.252, 9.116, 15.33], [-1.154, 2.021, 15.452], [-3.207, 5.587, 15.406], [-3.07, 8.007, 16.783], [1.019, 0.911, 16.768], [-1.032, 4.478, 16.736], [-0.763, 9.346, 16.694], [3.335, 2.24, 16.773], [1.276, 5.809, 16.788], [-5.253, 9.128, 18.128], [-1.164, 2.04, 18.19], [-3.195, 5.569, 18.183], [-2.958, 10.458, 18.102], [1.159, 3.365, 18.135], [-0.89, 6.901, 18.116]]}, "structure_relaxed_in_r2scan": {"lattice_angstrom": [[4.614, 2.664, 0.0], [-6.152, 10.655, 0.0], [1.406, -3.223, 34.412]], "species": ["Rh", "Rh", "Rh", "Rh", "Rh", "Rh", "Zr", "Zr", "Zr", "Rh", "Rh", "Rh", "Si", "Si", "Rh", "Rh", "Rh", "Rh", "Si", "Si", "Si", "Si", "Si", "Si", "Si", "Si", "C", "C", "C", "C", "C", "C", "C", "C", "Si", "Si", "Si", "Si", "Si", "Si", "Si", "Si", "C", "C", "C", "C", "C", "C", "C", "C", "Si", "Si", "Si", "Si", "Si", "Si", "Si", "Si", "C", "C", "C", "C", "C", "C", "C", "C", "Si", "Si", "Si", "Si", "Si", "Si", "Si", "Si", "C", "C", "C", "C", "C", "C", "C", "C", "Si", "Si", "Si", "Si", "Si", "Si", "Si", "Si", "C", "C", "C", "C", "C", "C", "C", "C", "Si", "Si", "Si", "Si", "Si", "Si", "Si", "Si", "C", "C", "C", "C", "C", "C", "C", "C", "Si", "Si", "Si", "Si", "Si", "Si", "Si", "Si", "C", "C", "C", "C", "C", "C", "C", "C", "Si", "Si", "Si", "Si", "Si", "Si", "Si", "Si", "C", "C", "C", "C", "C", "C", "C", "C", "Si", "Si", "Si", "Si", "Si", "Si", "Si", "Si", "Rh", "Rh", "Rh", "Rh", "Rh", "Rh", "Rh", "Rh", "Zr", "Rh", "Zr", "Zr", "Rh", "Rh", "Rh", "Rh", "Rh", "Rh", "Zr", "Zr", "Zr", "Rh", "Rh", "Rh", "Rh", "Rh", "Rh", "Rh", "Rh", "Rh", "Zr", "Zr", "Zr", "Rh", "Rh", "Rh"], "cartesian_positions_angstrom": [[-2.192, 12.568, -14.986], [-2.398, 7.72, -14.924], [1.91, 5.485, -14.905], [-0.425, 4.168, -14.836], [-4.488, 11.236, -14.843], [-0.103, 9.049, -14.786], [1.74, 3.085, -13.634], [-0.218, 6.545, -13.618], [-2.306, 10.189, -13.602], [-0.562, 1.673, -13.566], [-4.606, 8.846, -13.297], [-2.501, 5.227, -13.14], [-1.824, 12.869, -12.654], [-2.775, 7.495, -12.649], [1.809, 5.431, -12.199], [-0.331, 3.865, -12.091], [-0.27, 8.967, -12.071], [-4.34, 11.462, -12.092], [-3.025, 5.32, -10.553], [1.539, 2.7, -10.475], [-4.641, 8.034, -10.425], [-1.587, 7.996, -10.37], [-0.006, 5.378, -10.38], [-1.565, 13.284, -10.341], [-3.047, 10.647, -10.347], [-1.504, 2.633, -10.312], [0.025, 8.879, -9.795], [1.552, 6.239, -9.789], [-1.548, 6.231, -9.773], [0.014, 3.564, -9.752], [1.518, 0.898, -9.761], [3.075, 3.537, -9.742], [-3.102, 8.886, -9.74], [-1.535, 11.532, -9.709], [0.001, 8.88, -7.903], [-1.55, 6.221, -7.885], [1.534, 6.223, -7.879], [-0.005, 3.559, -7.862], [-3.088, 8.881, -7.857], [3.07, 3.544, -7.856], [-4.614, 11.551, -7.869], [-1.534, 11.535, -7.84], [-0.005, 7.105, -7.268], [-1.544, 4.445, -7.257], [-3.086, 7.102, -7.253], [1.534, 4.446, -7.254], [-0.004, 1.781, -7.251], [-1.536, 9.756, -7.247], [-3.079, 12.428, -7.237], [-4.618, 9.777, -7.235], [-3.078, 12.43, -5.344], [-0.0, 1.778, -5.35], [-1.537, 9.761, -5.351], [-4.615, 9.771, -5.344], [-0.002, 7.106, -5.36], [-3.081, 7.101, -5.355], [1.535, 4.444, -5.352], [-1.541, 4.442, -5.355], [-1.539, 11.54, -4.722], [1.535, 0.891, -4.717], [-0.001, 8.876, -4.722], [-3.078, 8.877, -4.722], [1.536, 6.218, -4.726], [-1.539, 6.217, -4.728], [3.074, 3.554, -4.724], [-0.002, 3.554, -4.725], [-1.538, 11.543, -2.832], [1.538, 0.888, -2.832], [0.0, 8.879, -2.832], [-3.076, 8.879, -2.832], [1.538, 6.215, -2.832], [-1.538, 6.215, -2.832], [3.076, 3.552, -2.832], [0.0, 3.552, -2.832], [0.0, 10.655, -2.209], [-3.076, 10.655, -2.209], [-3.076, 5.327, -2.209], [-1.538, 7.991, -2.209], [-1.538, 2.664, -2.209], [0.0, 5.327, -2.209], [0.0, 0.0, -2.209], [1.538, 2.664, -2.209], [0.0, 10.655, -0.315], [-3.076, 10.655, -0.315], [-3.076, 5.327, -0.315], [-1.538, 7.991, -0.315], [-1.538, 2.664, -0.315], [0.0, 5.327, -0.315], [0.0, 0.0, -0.315], [1.538, 2.664, -0.315], [-1.538, 11.543, 0.315], [1.538, 0.888, 0.315], [0.0, 8.879, 0.315], [-3.076, 8.879, 0.315], [1.538, 6.215, 0.315], [-1.538, 6.215, 0.315], [3.076, 3.552, 0.315], [0.0, 3.552, 0.315], [-1.538, 11.543, 2.203], [1.538, 0.888, 2.203], [0.0, 8.879, 2.203], [-3.076, 8.879, 2.203], [1.538, 6.215, 2.203], [-1.538, 6.215, 2.203], [3.076, 3.552, 2.203], [0.0, 3.552, 2.203], [-3.076, 12.431, 2.826], [0.0, 1.776, 2.826], [-1.538, 9.767, 2.826], [-4.614, 9.767, 2.826], [0.0, 7.103, 2.826], [-3.076, 7.103, 2.826], [1.538, 4.44, 2.826], [-1.538, 4.44, 2.826], [-3.077, 12.429, 4.725], [0.006, 1.773, 4.73], [-1.534, 9.758, 4.714], [-4.618, 9.776, 4.735], [0.007, 7.094, 4.728], [-3.082, 7.112, 4.711], [1.545, 4.435, 4.728], [-1.536, 4.432, 4.714], [-1.547, 11.524, 5.338], [1.546, 0.902, 5.392], [0.013, 8.869, 5.345], [-3.077, 8.894, 5.346], [1.557, 6.209, 5.375], [-1.558, 6.209, 5.319], [3.081, 3.55, 5.356], [0.002, 3.547, 5.347], [-1.572, 6.216, 7.187], [-1.546, 11.507, 7.221], [0.02, 8.862, 7.236], [0.008, 3.555, 7.234], [-3.075, 8.91, 7.238], [3.097, 3.543, 7.25], [1.568, 6.194, 7.285], [1.548, 0.915, 7.319], [-0.033, 5.339, 7.756], [-1.544, 7.997, 7.775], [-4.59, 7.977, 7.792], [-1.53, 13.273, 7.801], [-1.474, 2.628, 7.93], [1.543, 2.744, 7.927], [1.536, 7.966, 7.945], [-3.082, 10.658, 7.988], [-0.28, 5.67, 9.546], [-1.354, 12.9, 9.611], [-1.387, 7.781, 9.614], [-4.615, 8.237, 9.635], [-1.22, 2.47, 9.853], [1.524, 3.118, 9.843], [1.349, 7.76, 9.906], [-3.327, 10.621, 10.022], [0.702, 1.273, 11.024], [1.362, 5.423, 11.049], [-0.33, 9.182, 11.089], [-2.904, 8.392, 11.172], [-1.172, 4.428, 11.193], [3.174, 2.149, 11.187], [-0.839, 6.872, 12.51], [-3.019, 10.563, 12.579], [-5.304, 9.18, 12.597], [1.091, 3.384, 12.645], [-3.123, 5.567, 12.748], [3.433, 4.637, 12.82], [-0.804, 9.376, 13.853], [-3.115, 8.059, 13.939], [1.275, 5.802, 13.993], [1.008, 0.919, 13.97], [3.328, 2.239, 14.007], [-1.011, 4.474, 14.006], [-2.958, 10.452, 15.362], [1.142, 3.362, 15.369], [-0.912, 6.939, 15.291], [-5.263, 9.122, 15.321], [-1.169, 2.036, 15.462], [-3.216, 5.592, 15.408], [-3.08, 8.016, 16.76], [1.003, 0.923, 16.769], [-1.038, 4.481, 16.738], [-0.774, 9.352, 16.689], [3.316, 2.255, 16.761], [1.267, 5.813, 16.792], [-5.26, 9.146, 18.108], [-1.172, 2.029, 18.191], [-3.204, 5.579, 18.156], [-2.959, 10.468, 18.103], [1.131, 3.378, 18.136], [-0.897, 6.91, 18.134]]}}, {"contact_face": "(111)", "contact_strains_percent": [-4.1, -4.1], "area_angstrom2": 24.6, "formula": "C24Rh18Si27Zr6", "electron_barrier_eV": 1.65, "hole_barrier_eV": 1.48, "interface_energy_J_per_m2": 0.34, "rough_electron_barrier_at_the_opposite_face_eV": 1.59, "k_mesh": [6, 6, 1], "largest_force_eV_per_angstrom": 0.051, "relaxation_settled": true, "thickest_mixed_layer_angstrom": 2.0, "contact_atoms": 24, "contact_atoms_over_3.6_angstrom_from_the_semiconductors": 12, "structure_from_the_learned_potential": {"lattice_angstrom": [[4.614, 2.664, 0.0], [-4.614, 2.664, 0.0], [-1.602, 1.662, 36.46]], "species": ["Rh", "Rh", "Rh", "Zr", "Si", "Zr", "Rh", "Rh", "Rh", "Si", "Si", "Si", "C", "C", "C", "Si", "Si", "Si", "C", "C", "C", "Si", "Si", "Si", "C", "C", "C", "Si", "Si", "Si", "C", "C", "C", "Si", "Si", "Si", "C", "C", "C", "Si", "Si", "Si", "C", "C", "C", "Si", "Si", "Si", "C", "C", "C", "Si", "Si", "Si", "C", "C", "C", "Si", "Si", "Zr", "Rh", "Rh", "Rh", "Rh", "Rh", "Rh", "Zr", "Zr", "Rh", "Rh", "Rh", "Zr", "Rh", "Rh", "Rh"], "cartesian_positions_angstrom": [[-2.268, 2.287, -15.952], [2.37, 2.377, -15.902], [0.076, 3.673, -15.732], [0.088, 1.02, -15.549], [-1.747, 3.588, -14.146], [1.752, 3.634, -13.481], [-0.434, 5.028, -12.827], [-0.587, 2.278, -12.597], [1.754, 1.107, -12.13], [4.572, 2.659, -10.479], [-1.487, 2.659, -10.413], [1.531, 2.672, -10.351], [-3.09, 3.532, -9.778], [3.069, 3.558, -9.759], [0.007, 3.57, -9.746], [-3.077, 3.55, -7.885], [3.076, 3.555, -7.871], [0.003, 3.562, -7.863], [0.003, 1.778, -7.257], [-1.543, 4.441, -7.255], [1.54, 4.445, -7.247], [0.002, 1.777, -5.357], [1.539, 4.444, -5.353], [-1.54, 4.441, -5.356], [1.537, 0.89, -4.72], [-1.537, 0.889, -4.723], [-0.0, 3.553, -4.724], [1.538, 0.888, -2.832], [-1.538, 0.888, -2.832], [0.0, 3.552, -2.832], [-1.538, 2.664, -2.209], [0.0, 0.0, -2.209], [1.538, 2.664, -2.209], [-1.538, 2.664, -0.315], [0.0, 0.0, -0.315], [1.538, 2.664, -0.315], [1.538, 0.888, 0.315], [-1.538, 0.888, 0.315], [0.0, 3.552, 0.315], [1.538, 0.888, 2.203], [-1.538, 0.888, 2.203], [0.0, 3.552, 2.203], [0.0, 1.776, 2.826], [1.538, 4.44, 2.826], [-1.538, 4.44, 2.826], [-0.003, 1.774, 4.719], [1.537, 4.442, 4.719], [-1.536, 4.438, 4.719], [1.538, 0.894, 5.355], [-1.545, 0.884, 5.355], [0.005, 3.546, 5.355], [0.042, 3.522, 7.245], [3.031, 3.527, 7.245], [1.54, 0.935, 7.245], [0.0, -0.003, 7.811], [-1.538, 2.661, 7.821], [1.538, 2.661, 7.965], [0.002, -0.001, 9.634], [-1.537, 2.664, 9.655], [1.541, 2.662, 10.453], [-3.093, 2.661, 11.33], [-0.754, 1.318, 11.327], [-0.761, 4.013, 11.328], [0.78, 3.971, 13.598], [0.78, 1.357, 13.594], [3.044, 2.664, 13.585], [-1.54, 2.665, 13.756], [-4.625, 2.664, 15.899], [-2.318, 1.326, 15.973], [-0.005, 2.664, 16.003], [-2.316, 4.001, 15.982], [1.544, 2.665, 18.262], [-0.781, 3.989, 18.348], [-3.064, 2.663, 18.256], [-0.785, 1.34, 18.309]]}, "structure_relaxed_in_r2scan": {"lattice_angstrom": [[4.614, 2.664, 0.0], [-4.614, 2.664, 0.0], [-1.598, 1.659, 36.478]], "species": ["Rh", "Rh", "Rh", "Zr", "Si", "Zr", "Rh", "Rh", "Rh", "Si", "Si", "Si", "C", "C", "C", "Si", "Si", "Si", "C", "C", "C", "Si", "Si", "Si", "C", "C", "C", "Si", "Si", "Si", "C", "C", "C", "Si", "Si", "Si", "C", "C", "C", "Si", "Si", "Si", "C", "C", "C", "Si", "Si", "Si", "C", "C", "C", "Si", "Si", "Si", "C", "C", "C", "Si", "Si", "Zr", "Rh", "Rh", "Rh", "Rh", "Rh", "Rh", "Zr", "Zr", "Rh", "Rh", "Rh", "Zr", "Rh", "Rh", "Rh"], "cartesian_positions_angstrom": [[-2.251, 2.291, -15.982], [2.383, 2.363, -15.934], [0.082, 3.67, -15.769], [0.099, 1.012, -15.564], [-1.734, 3.582, -14.156], [1.748, 3.608, -13.54], [-0.411, 5.007, -12.824], [-0.632, 2.253, -12.581], [1.747, 1.146, -12.163], [4.571, 2.664, -10.47], [-1.503, 2.669, -10.406], [1.528, 2.666, -10.343], [-3.095, 3.528, -9.766], [3.062, 3.559, -9.755], [0.006, 3.572, -9.745], [-3.077, 3.547, -7.876], [3.075, 3.557, -7.867], [0.004, 3.563, -7.862], [0.003, 1.78, -7.25], [-1.542, 4.442, -7.249], [1.541, 4.444, -7.238], [0.002, 1.777, -5.353], [1.54, 4.443, -5.349], [-1.539, 4.441, -5.353], [1.539, 0.89, -4.719], [-1.536, 0.89, -4.721], [0.001, 3.554, -4.722], [1.538, 0.888, -2.832], [-1.538, 0.888, -2.832], [0.0, 3.552, -2.832], [-1.538, 2.664, -2.209], [0.0, 0.0, -2.209], [1.538, 2.664, -2.209], [-1.538, 2.664, -0.315], [0.0, 0.0, -0.315], [1.538, 2.664, -0.315], [1.538, 0.888, 0.315], [-1.538, 0.888, 0.315], [0.0, 3.552, 0.315], [1.538, 0.888, 2.203], [-1.538, 0.888, 2.203], [0.0, 3.552, 2.203], [0.0, 1.776, 2.826], [1.538, 4.44, 2.826], [-1.538, 4.44, 2.826], [-0.002, 1.775, 4.722], [1.538, 4.44, 4.722], [-1.537, 4.438, 4.722], [1.538, 0.894, 5.352], [-1.545, 0.884, 5.352], [0.005, 3.547, 5.352], [0.036, 3.525, 7.246], [3.035, 3.531, 7.246], [1.539, 0.931, 7.246], [-0.001, -0.002, 7.793], [-1.54, 2.663, 7.814], [1.537, 2.662, 7.971], [0.001, -0.002, 9.612], [-1.543, 2.663, 9.647], [1.531, 2.662, 10.468], [-3.097, 2.662, 11.332], [-0.765, 1.316, 11.325], [-0.764, 4.008, 11.326], [0.78, 3.967, 13.596], [0.781, 1.363, 13.596], [3.038, 2.665, 13.577], [-1.537, 2.665, 13.718], [-4.62, 2.663, 15.88], [-2.315, 1.326, 15.959], [-0.008, 2.665, 16.001], [-2.315, 4.002, 15.969], [1.559, 2.664, 18.246], [-0.767, 3.991, 18.338], [-3.048, 2.663, 18.256], [-0.773, 1.342, 18.298]]}}], "notes_on_the_results": {"notes": ["the chemical potentials given are in the middle of the range that the two crystals allow; the search could add or remove atoms at those, as if from a reservoir, and the interface energy includes what that gained; had the two crystals been their only source, with pure elements left over, the same cells would give about 1.3 J/m², or less if those elements reacted in turn", "in 1 of its 3 cells the two crystals have mixed, so the interface isn't abrupt: the barrier there is that of the mixed layer found, and not of the contact's own crystal and face, and the interface energy includes the heat of that reaction, as far as this thin cell and short search let it go"]}, "run_times": ["structure search with the learned potential PET-MAD, 3 runs (75 to 224 atoms): 333 to 1,238 s each on 16 vCPUs (AMD EPYC).", "r²SCAN relaxation in our DFT code, 3 runs (75 to 224 atoms): 61 to 782 s each on 16 vCPUs (AMD EPYC).", "r²SCAN single point in our DFT code (224 atoms): 2,279 s on 16 vCPUs (Intel Xeon).", "r²SCAN single point in our DFT code, 2 runs (75 to 190 atoms): 49 to 230 s each on 16 vCPUs (AMD EPYC, Intel Xeon)."]}